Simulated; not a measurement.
{"formula": "TlCu(SeO4)2", "space_group": "R-3", "property": "magnetic ground state among collinear orders", "method": {"name": "r²SCAN", "program": "dft", "known_error": "On insulators without a U in our tests, it told rightly whether a magnet has a net moment or is an antiferromagnet in 124 of 135, missed measured ordered moments by 0.4 μB on average, and gave an order to 9 of 22 that really have none. Its competing phases and elements may have used any of our builds. Put on one zero, their energies agreed within 0.13 meV per atom in nine of ten, but about one magnetic run in fifty ended in another state."}, "notes": ["The moments are spins alone, and a site's is that within a sphere whose radius is about 0.4 of its atom's shortest bond.", "A label such as O1 counts that element's sites, in the structure's order.", "The values with spin–orbit coupling rest on a further run, with no atom moved and the spins started along c. All the others leave it out.", "r²SCAN binds monovalent Cu in oxides too weakly against divalent Cu and the metal, by about 0.1 eV for each Cu atom in our test against measurement. So it makes Cu₂O unstable against CuO and Cu, though the real one is stable."], "caution": "Some of these results are doubtful; see the notes after them.", "values": {"magnetic_order": "ferromagnetic", "kind_of_order_is_decided_in_this_method": false, "net_moment_μB_per_formula_unit": 2.0, "magnetisation_T": 0.13, "site_moments_μB": {"Cu": 1.05, "O1": 0.06, "O2": 0.12}, "with_spin_orbit": {"sizes_of_spin_moments_μB": {"Cu": 1.05}, "net_spin_moment_μB_per_formula_unit": 2.0}, "without_it_on_the_same_k_points": {"sizes_of_spin_moments_μB": {"Cu": 1.05}, "net_spin_moment_μB_per_formula_unit": 2.0}, "list_of_orders": [{"order": "parallel spins", "energy_meV_per_magnetic_atom": 0}, {"order": "spins opposed in none of the Cu–Cu pairs at 4.89 Å and all at 8.98 Å", "energy_meV_per_magnetic_atom": 0.0}, {"order": "spins opposed in 1/3 of the Cu–Cu pairs at 4.89 Å and 1/6 at 8.98 Å", "energy_meV_per_magnetic_atom": 3.0}, {"order": "spins opposed in 2/3 of the Cu–Cu pairs at 4.89 Å and 1/3 at 8.98 Å", "energy_meV_per_magnetic_atom": 5.9}]}, "structure": {"cell": {"a": 4.888, "c": 25.57}, "sites": [["Tl", "3a", 0, 0, 0], ["Cu", "3b", 0, 0, 0.5], ["Se", "6c", 0, 0, 0.2325], ["O", "6c", 0, 0, 0.2962], ["O", "18f", 0.0002, 0.3542, 0.1206]], "relaxed_in": "r²SCAN", "starting_structure": "a calculated one from the Alexandria database"}, "ground_state": {"method": "r²SCAN", "program": "dft", "energy_above_hull_meV_per_atom": 50}, "notes_on_the_results": {"notes": ["By their coarse meshes of k-points, the list's energies can be several meV off.", "The magnetic order is undecided, since the lowest states are too close to rank with confidence. One of them has opposed spins and no net moment, and the values are for another.", "This is the lowest state found from six collinear starts. The list's distances and energies, per Cu, are from rougher runs with fewer k-points, on the structure relaxed from parallel spins. With the full k-points, and relaxed only where that promised a gain, the best other state lies within 0.1 meV per Cu of it. The gap depends on the order: in r²SCAN and on the same k-points, another state, with opposed spins and no net moment, has a gap that is 0.06 eV wider. The list leaves out further states, from +6.2 up.", "Without a U, the gap in r²SCAN of a compound with moments on an open d shell can be several times too narrow."]}}